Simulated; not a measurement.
{"formula": "CdGeN2", "space_group": "Pna2_1", "property": "point defect", "of": {"defect": "interstitial H"}, "method": {"name": "DD-RSH-CAM supercell at one k-point, with the atoms held where r²SCAN left them after a search in PBEsol, and corrected for its size", "program": "VASP 6.6.1, with our DFT code for the band gap and the permittivities, and pydefect 0.10.1 for the correction", "known_error": "Hydrogen's levels were 0.13 eV from measured ones on average in eight semiconductors."}, "notes": ["Charges from +1 to −1 were calculated, in a supercell of 64 atoms whose images lie 10.4 Å apart. There, at one mean-value k-point, away from Γ, VASP relaxed twelve defect structures with PBEsol, and then, with r²SCAN, the best at each charge that the defect held. A relaxation stops, often at its first step in the second functional, once it is predicted to gain under 4 meV more in the first or 8 meV in the second, and that gain is counted. One that runs out of steps may have up to 50 meV left. The size correction (after Kumagai and Oba) uses a static permittivity of 10.8 to 11.9 by axis.", "Only its likeliest places were calculated, so a lower one may have been missed. Only the nearest neighbours are listed, so longer bonds may be left out.", "A shallow level's depth isn't the hybrid's own, since the model takes its mass and permittivity from the study in r²SCAN.", "The remaining notes are on the crystal's structure and ground state.", "The gap in r²SCAN is typically 20 to 30% too narrow, by our tests."], "caution": "Some of these results are doubtful; see the notes after them.", "structure": {"cell": {"a": 5.613, "b": 6.891, "c": 5.425}, "sites": [["Cd", "4a", 0.0789, 0.1236, 0], ["Ge", "4a", 0.0662, 0.6254, 0.0033], ["N", "4a", 0.0475, 0.5928, 0.3435], ["N", "4a", 0.1143, 0.1576, 0.4151]], "relaxed_in": "r²SCAN", "starting_structure": "a calculated one from the Materials Project"}, "values": {"host_band_gap_eV": 2.53, "stable_charges": [1, 0], "transition_levels": [{"charges": "+1/0", "above_valence_band_eV": 2.51, "below_conduction_band_eV": 0.02, "kind": "shallow donor"}]}, "ground_state": {"method": "r²SCAN", "program": "our DFT code", "energy_above_hull_meV_per_atom": 0, "magnetic_order": "none"}, "notes_on_the_results": {"notes": ["VASP then ran DD-RSH-CAM on two of the defect's structures and on the perfect cell, with the atoms held. Those are the states that were stable in r²SCAN or might become so, and the hybrid hasn't tested any other charge. The valence-band top is the perfect cell's highest level, moved by r²SCAN's step from its k-point to the true top, and the gap of 2.5 eV is DD-RSH-CAM's by our DFT code. DD-RSH-CAM's share of exact exchange falls from 100% at short range to 16% at long range, which is the inverse of the crystal's electronic permittivity, and is half way between at 0.3 Å.", "As the Fermi level rises through the gap, the defect's charge goes from +1 to 0. (+1/0) is shallow: no deeper state of its electron was found, and a hydrogen-like model with a calculated band mass of 0.17 free-electron masses binds it by roughly 0.018 eV. No negative state was found to be stable in the gap.", "Counting from the valence-band top, the study from r²SCAN's energies, in HSE06's gap of 2.3 eV, has (+1/0) shallow, about 0.018 eV from the conduction-band bottom by a hydrogen-like model.", "At a charge of +1, it has 1 N at 1.04 Å.", "In DD-RSH-CAM some of the charge is in a band at a charge of 0, so that state is left out.", "These further numbers aren't settled. A state at a charge of 0 isn't counted, since some of the charge is in a band. If it is counted, then by DD-RSH-CAM's own states, at +1 and 0, (+1/0) lies 0.82 eV inside the conduction band. The energy of so spread an electron depends on the cell. At its one k-point, the perfect crystal's lowest empty level lies 1.37 eV above the conduction-band bottom, and the electron gains up to 0.31 eV by exchange with itself."]}, "run_times": {"this_property": ["Our DFT code, r²SCAN DFPT permittivity and Born charges with their ground state (16 atoms, 120 k-points, further k-points of its own for the field's response): 84 s on 16 vCPUs (AMD EPYC).", "Our DFT code, RPA@r²SCAN dielectric matrix at one q-point with its ground state (16 atoms, 2 k-points, 875 empty bands, 150 eV screening cutoff): 15 s on 16 vCPUs (Intel Xeon).", "Our DFT code, DD-RSH-CAM single point (16 atoms, 90 k-points): 1.7 min on 16 vCPUs (Intel Xeon).", "Our DFT code, DD-RSH-CAM's screened stand-in single point with band energies (16 atoms, 90 k-points, bands at 1 k-point): 2.6 min on 16 vCPUs (AMD EPYC).", "Our DFT code, r²SCAN single point (16 atoms, 48 k-points): 8 s on 4 vCPUs (Intel Xeon 6975P-C).", "Our DFT code, HSE06 single point with band energies (16 atoms, 90 k-points, bands at 1 k-point): 1.9 min on 16 vCPUs (AMD EPYC).", "Our DFT code, r²SCAN single point with band energies (16 atoms, 108 k-points, bands at 4 k-points): 14 s on 4 vCPUs (AMD EPYC 9R45).", "Our DFT code, r²SCAN DFPT Γ-point phonons, permittivity and Born charges with their ground state (16 atoms, 120 k-points, further k-points of its own for the field's response): 9 s on one H100 GPU.", "pydefect, finite-size charge corrections, 13 runs: 2 to 3 s each on 4 vCPUs (AMD EPYC), summing to 27 s.", "Its runs, timed or not, include those on the perfect crystal, and the semilocal search for the defect's structures."]}}